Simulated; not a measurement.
{"formula": "Mn5O8", "space_group": "C2/m", "property": "band gap", "method": {"name": "HSE06, without phonons or spin–orbit coupling", "program": "dft", "known_error": "In our tests on 44 magnetic insulators of 3d metals, HSE06 missed the measured gap, mostly an edge of absorption, by 0.7 eV on average, and was usually too wide."}, "notes": ["The least direct gap is taken within one spin.", "Coordinates of k are in the reciprocal axes of the conventional cell.", "The remaining notes are on the crystal's structure and ground state.", "A crystal with this formula and space group has been made, but this one began from another, predicted structure, and needn't have the same arrangement of atoms.", "r²SCAN+U can choose the wrong magnetic order, or give one to a crystal that really has none."], "caution": "The crystal's structure or ground state is in some doubt; see the notes after the results.", "values": {"band_gap_eV": 2.34, "gap_type": "between opposite spins", "valence_top_at": "zone-boundary point k = (0.5, 0.5, −0.5)", "conduction_bottom_at": "zone-boundary point k = (1, 0, 0)", "least_direct_gap_eV": 2.98, "least_direct_gap_at": "Γ", "sizes_of_the_largest_moments_within_atomic_spheres_μB": {"Mn": 4.23}}, "measured": ["Measured: ordered moment 3.8 μB (for Mn, 9 K, neutron powder diffraction).", "Measured: ordered moment 2.4 μB (for Mn, 9 K, neutron powder diffraction).", "Measured: ordered moment 3.8 μB (for Mn, give or take 0.2, the largest of three sites, at 9 K, by neutron diffraction, on a powder)."], "structure": {"cell": {"a": 10.325, "b": 5.673, "c": 7.032, "beta": 131.13}, "sites": [["Mn", "2a", 0, 0, 0], ["Mn", "4h", 0, 0.2517, 0.5], ["Mn", "4i", 0.2667, 0, 0.0037], ["O", "4i", 0.0203, 0, 0.7024], ["O", "4i", 0.4942, 0, 0.3103], ["O", "8j", 0.2126, 0.2346, 0.1388]], "relaxed_in": "r²SCAN+U (U = 1.7 eV on Mn)", "starting_structure": "a calculated one from the Alexandria database"}, "ground_state": {"method": "r²SCAN+U", "program": "dft", "energy_above_hull_meV_per_atom": 61, "band_gap_eV": 1.35, "magnetic_order": "ferrimagnetic"}, "notes_on_the_results": {"notes": ["The valence top is in the minority spin, and the conduction bottom in the other.", "The remaining notes are on the crystal's structure and ground state.", "Another structure of this formula, a measured one (COD 1514100) in space group C2/m too but with its atoms arranged differently, lies 61 meV per atom below the crystal."]}, "run_times": {"this_property": ["HSE06 single point with band energies (13 atoms, 45 k-points, bands at 7 k-points, spin-polarised): 28 s on 16 vCPUs (AMD EPYC)."]}}